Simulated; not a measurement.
{"formula": "Rb2HgGeO4", "space_group": "I-4", "property": "orbital make-up of the electronic states", "method": {"name": "r²SCAN, with Löwdin's projections of the states", "program": "our DFT code", "known_error": "In our tests on 61 crystals, our DFT code and VASP agreed within 0.05 eV on a centre and 1 point on a share nine times in ten, but another choice of orbitals often changes a share by 10 to 60% of itself, and typically moves a centre by 0.1 eV, or by 0.3 for an early metal's d and 0.7 for a metal's p."}, "notes": ["Our DFT code projects the states on free atoms' orbitals, made orthogonal by Löwdin's method, and our own script averages over energy, so counts and shares are approximate.", "A shell's centre is the mean energy of the middle 80% of its filled states, over all its element's atoms, and its marks are the means around their 10% and 90% points. Its count includes its share of the bonds, so a formally empty shell has one too.", "What a shell has below the lowest energy that is counted, as in the 2s bands of N, O and F, is left out, so its count can be short.", "Energies are from the valence-band top, and states are counted down to −12 eV, or −17 for Rb 4p, Hg 5d and Ge 4s. A shell may have gaps between its marks, so its centre is a mean and needn't be a level. Weight in a distant band can pull a mark far out, and the centre too.", "The shares of the highest filled and the lowest empty state are means over any states that are degenerate with them. Those within 0.3 eV can differ, since a flatter band nearby can outweigh that state.", "These states are calculated without spin–orbit coupling, which would split Hg 5d and Rb 4p.", "The remaining notes are on the crystal's structure and ground state.", "The gap in r²SCAN is typically 20 to 30% too narrow, by our tests."], "caution": "Some of these results are doubtful; see the notes after them.", "structure": {"cell": {"a": 6.197, "c": 7.517}, "sites": [["Rb", "2a", 0, 0, 0], ["Rb", "2c", 0, 0.5, 0.25], ["Hg", "2b", 0, 0, 0.5], ["Ge", "2d", 0, 0.5, 0.75], ["O", "8g", 0.1348, 0.3006, 0.6236]], "relaxed_in": "r²SCAN", "starting_structure": "a calculated one from the Alexandria database"}, "values": {"filled_shells": {"Rb 4p": {"electrons_per_atom": 6.0, "centre_eV": -9.47, "lower_mark_eV": -9.9, "upper_mark_eV": -9.1}, "Hg 5d": {"electrons_per_atom": 9.9, "centre_eV": -4.95, "lower_mark_eV": -5.7, "upper_mark_eV": -2.3}, "Ge 4s": {"electrons_per_atom": 0.5, "centre_eV": -6.44, "lower_mark_eV": -7.0, "upper_mark_eV": -4.0}, "Ge 4p": {"electrons_per_atom": 1.0, "centre_eV": -3.27, "lower_mark_eV": -5.6, "upper_mark_eV": -1.8}, "O 2p": {"electrons_per_atom": 5.2, "centre_eV": -1.8, "lower_mark_eV": -5.3, "upper_mark_eV": -0.3}}, "shares_within_0.3_eV_of_the_valence_band_top_percent": {"O 2p": 84, "Hg 5d": 13, "the rest": 3}, "shares_within_0.3_eV_of_the_conduction_band_bottom_percent": {"O 2p": 24, "Ge 4s": 3, "Hg 5d": 1, "the rest": 72}, "shares_of_the_highest_filled_state_percent": {"O 2p": 85, "Hg 5d": 12, "the rest": 3}, "shares_of_the_lowest_empty_state_percent": {"O 2p": 22, "Ge 4s": 3, "Hg 5d": 1, "the rest": 74}}, "ground_state": {"method": "r²SCAN", "program": "our DFT code", "energy_above_hull_meV_per_atom": 24, "magnetic_order": "none"}, "notes_on_the_results": {"notes": ["The highest energy at which Rb 4p holds most of the states is −8.98 eV, and the next band begins 1.75 eV above that.", "The rest of the states lies in shells that aren't named, such as most elements' outer s, or in no orbital, as between the atoms. At the conduction-band bottom it is so large that the named shells are a poor description. Most metals' empty p shells aren't projected on, so their neighbours' counts and shares take in part of that weight."]}, "run_times": {"this_property": ["Our DFT code, r²SCAN single point with density of states (8 atoms, 6×6×6 k-mesh, 13×13×13 k-mesh for the density of states): 24 s on 16 vCPUs (Intel Xeon)."]}}